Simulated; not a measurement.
{"formula": "MgMnAlS4", "space_group": "Imma", "property": "band gap", "method": {"name": "HSE06, without phonons or spin–orbit coupling", "program": "dft", "known_error": "In our tests HSE06 and r²SCAN disagreed on which magnets are half-metals, as on Co₂MnSi and Co₂FeSi, and we have no test of one spin's gap against measurement."}, "notes": ["HSE06 exaggerates a metal's splitting of the spins, and can make a half-metal of one that really has no such gap, or no moments.", "The calculation keeps the crystal's symmetry, so it could miss a gap that needs orbitals or charges to order, or atoms to pair.", "The remaining notes are on the crystal's structure and ground state.", "Without a U, r²SCAN can turn an insulating sulfide or selenide with moments into a metal, as r²SCAN did GaV₄S₈ in our tests, though most such metals had no gap in HSE06 either.", "r²SCAN can give a metal moments that are too large, or that the real one lacks, and can choose the wrong order."], "values": {"band_gap_eV": 0.0, "gap_of_one_spin_eV": 2.96}, "structure": {"cell": {"a": 7.294, "b": 7.341, "c": 10.008}, "sites": [["Mg", "4e", 0, 0.25, 0.6261], ["Mn", "4a", 0, 0, 0], ["Al", "4c", 0.25, 0.25, 0.25], ["S", "8h", 0, 0.0277, 0.241], ["S", "8i", 0.2292, 0.25, 0.0119]], "relaxed_in": "r²SCAN", "starting_structure": "a calculated one from the Materials Project"}, "ground_state": {"method": "r²SCAN", "program": "dft", "energy_above_hull_meV_per_atom": 42, "band_gap_eV": 0.0, "magnetic_order": "ferromagnetic"}, "notes_on_the_results": {"notes": ["The valence and conduction bands overlap, by at least 0.55 eV.", "It is a half-metal in HSE06: the minority spin has a gap of 2.96 eV, with the Fermi level about 1.2 eV above the gap's lower edge.", "In r²SCAN it is a half-metal too."]}, "run_times": {"this_property": ["HSE06 single point with band energies (14 atoms, 4×4×4 k-mesh, bands at 6 k-points, spin-polarised): 3.8 min on 16 vCPUs (AMD EPYC).", "HSE06 single point with band energies (14 atoms, 4×4×4 k-mesh, bands at 6 k-points, spin-polarised): 2.4 min on 32 vCPUs (AMD EPYC).", "PBEsol+U single point, 2 runs (14 atoms, 2×2×2 k-mesh, spin-polarised): 4 to 8 s each on 4 vCPUs.", "PBEsol+U search for the lowest filling of the orbitals (14 atoms, 2×2×2 k-mesh, spin-polarised, light settings): 13 s on 4 vCPUs (Intel Xeon Platinum 8488C).", "Together these used 2.3 vCPU-hours."]}}